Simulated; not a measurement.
{"property": "core-level binding energies and their shifts (XPS)", "surface": "Ru(0001), with a quarter layer of O in hcp hollows (2×2)", "species": "Zr(NMe2)4 (tetrakis(dimethylamido)zirconium), adsorbed whole. Its Zr is bonded to 1 O and 1 Ru of the surface; 2 of its N are each bonded to 1 Ru of the surface.", "structure_from": "r²SCAN+rVV10 in our DFT code relaxed it, after a search with a learned potential. It's the lowest structure found in which the adsorbate stays whole, and its reactions, which may lead lower, weren't searched for. In that functional it lies at -3.33 eV from the clean slab and the free adsorbate.", "series": ["Core levels after adsorption of compounds of Zr on Ru(0001), with a quarter layer of O in hcp hollows (2×2), changing the ligands", "Core levels after adsorption of the compounds M(NMe2)4 on Ru(0001), with a quarter layer of O in hcp hollows (2×2), changing the central atom M", "Core levels after adsorption of Zr(NMe2)4 on metals with adsorbed O, changing the metal, with its usual cover of O", "Core levels after adsorption of Zr(NMe2)4 on the metals, nitrides and oxides that meet in selective deposition, changing the surface", "Core levels after adsorption of Zr(NMe2)4 on Ru(0001), changing how the surface is ended"], "slab": "The slab was cut from the bulk crystal, with 4 atomic layers. The lowest 2 are held at the bulk's places. Here its cell has 64 Ru, 4 O, Zr, 8 C, 4 N and 24 H in all, on 1.01 nm², which makes 0.99 of the added species per nm².", "definition": "A binding energy is the energy that takes one electron out of that atom's core shell, with the other electrons relaxed and the nuclei held, as in the main line of an X-ray photoelectron spectrum (XPS). It counts from the Fermi level. For a shift from a gas, the clean face's work function is added. A shift is this line less the other, so that a positive one is a higher binding energy. Its initial-state part is the change in the depth of the shell's Kohn–Sham level without a hole, and its final-state part is the rest, which is negative where the hole is better screened. Satellites, multiplets and vibrations are left out.", "method": "Plane-wave PAW DFT in VASP 6.6.1, in r²SCAN, RPBE and PBEsol, all on that one structure, with a cutoff of 450 eV, real-space projectors, Gaussian smearing of 0.15 eV, a shifted 3×3 mesh, and the Coulomb kernel cut off across the vacuum. The PAW files are Ru, O, Zr_sv, C, N_GW and H. Each energy is the difference of two self-consistent total energies, with and without the hole (ΔSCF). The hole is spherical and has no spin, and the rest of the core is frozen. The runs have no spin. The electron goes to the Fermi level. Our own classical correction, for a charge and its mirror image with the calculated dipole, takes out the repulsion of the hole's periodic images. Charges are Bader's, from critic2, and count the hole's own. They're only a rough guide to a shift, since a hole makes its atom's basin swell, and the border between two atoms of one element moves easily. So a species' gain of Bader electrons overstates what the hole draws from the slab, most of all where its atom is bonded to the surface. A bond here is a distance within about 0.4 Å of the sum of two covalent radii.", "scale": "The calculation gives only differences, so each functional is made to match one measured line of each element, which no shift depends on: Zr 3d5/2 at 178.8 eV from the Fermi level in zirconium (as given by the X-Ray Data Booklet); N 1s at 405.52 eV in NH3 gas (as given by Jana and Herbert, 2023); C 1s at 290.84 eV in CH4 gas (as given by Wang and Chong, 2025); Ru 3d5/2 at 280 eV from the Fermi level in ruthenium (as given by the X-Ray Data Booklet); O 1s at 539.9 eV in H2O gas (as given by Ozaki et al., 2016).", "known_errors": "Our lab check was on faces of metals, clean and with atoms or small molecules. r²SCAN missed 19 measured shifts of the substrate's own top atoms by 0.07 eV on average, or 20% of their mean size (RPBE by 0.06 eV and PBEsol by 0.06 eV), and by 0.1 at most, and had the right sign in 15 of the 15 of 0.2 eV or more. It missed 34 binding energies by 0.20 eV on average, or 0.05% (RPBE by 0.26 eV and PBEsol by 0.27 eV), and by 0.7 at most. In a change of those from one species or surface to another it missed by 0.29 eV, or 23% of the changes' mean size. That met our own marks. It had no case like this one, with such a species on this sort of substrate, so these values' errors may be larger. A transition metal's own line in a compound is less sure: r²SCAN missed 6 measured shifts of Ti, Cr, Fe and Co between gases by 0.45 eV on average, or 18% (HSE06 by 0.30 eV). The scale of Zr is set in a metallic crystal, and carries over to other materials less well. On such scales r²SCAN's binding energies of gases were off from measurements by -0.1 to +0.1 eV for Sn, -1.2 to -0.3 eV for Ti, -1.1 to -0.3 eV for Cr, +0.3 to +0.4 eV for Fe and +0.2 to +0.9 eV for Co (at most 0.3%), and no other element was tested. A distance between such a line and another element's has that error too, and shifts between like compounds should be surer. On the molecules by which we chose the PAW files, r²SCAN's shifts differed on average from those of all-electron PySCF, whose whole core relaxes, by 0.05 eV for Zr (2%; 4 molecules; 0.05 eV in the final-state part alone), 0.04 eV for N (1%; 8 molecules; 0.02 eV in the final-state part alone), 0.05 eV for C (1%; 10 molecules; 0.03 eV in the final-state part alone), 0.34 eV for Ru (5%; 3 molecules; 0.07 eV in the final-state part alone) and 0.03 eV for O (2%; 8 molecules; 0.05 eV in the final-state part alone). In tests on Al, Cu or Ru, a line moved by 0.02 eV on average and 0.07 at most with the holes twice as far apart, at the same coverage (6 holes, in PBEsol); by 0.01 eV on average and 0.02 at most with a finer k-mesh (6 holes, in PBEsol); by 0.04 eV on average and 0.14 at most with a cutoff of 600 eV and exact projectors (6 holes, in r²SCAN). At the top of a tall species the holes' distance moved one by 0.11 eV. No thicker slab of a metal was tested. No shift of a surface species from a free molecule was checked against measurements, and such a one also has the error of the face's vacuum level. The lines are for this coverage, and include the field of the species in the other cells. In three PBEsol tests outside metals, a quarter of the coverage moved a line by 0.14 to 0.37 eV, or 14 to 27% of the species' change to the vacuum level. A line also depends on its structure: bonds 0.02 Å shorter moved one molecule's Hf 4f by 0.22 eV.", "substrate": {"about": "Its own lines are of a hole in a supercell of 96 atoms of the bulk crystal, at the slab's calculated lattice. The scales' crystals have lattices of their own, so even a pure metal's line can differ a little from the one that sets its scale.", "binding_energy_eV": {"Ru 3d5/2": {"r²SCAN": 279.99, "RPBE": 280.0, "PBEsol": 279.99}}, "clean_face's_work_function_eV": {"r²SCAN": 5.21, "RPBE": 5.02, "PBEsol": 5.3}, "work_function_with_the_species_in_r²SCAN_eV": 3.85}, "lines": [{"line": "Zr 3d5/2", "atom": "Zr1", "which_is": "Zr in Zr(NMe2)4, bonded to 4 N, and to O and Ru of the surface", "atoms_like_it_with_itself": 1, "bond_lengths_ang": {"N": [2.06, 2.07, 2.39, 2.42], "surface O": [2.22], "surface Ru": [2.83]}, "height_over_the_clean_face's_outermost_heavy_atom_ang": 1.6, "binding_energy_eV": {"r²SCAN": 180.22, "RPBE": 180.09, "PBEsol": 179.95}, "shifts": [{"from": "free Zr(NMe2)4's Zr bonded to 4 N", "eV": {"r²SCAN": 0.21, "RPBE": 0.08, "PBEsol": 0.32}, "initial-state_part_in_r²SCAN_eV": 2.36, "final-state_part_in_r²SCAN_eV": -2.15}], "in_r²SCAN": {"bader_charge_without_and_with_the_hole_e": [2.33, 2.13], "species'_gain_of_bader_electrons_with_the_hole": 0.89, "correction_for_the_hole's_images_already_included_eV": -0.02}}, {"line": "N 1s", "atom": "N2", "which_is": "N in Zr(NMe2)4, bonded to 2 C and Zr, and to Ru of the surface", "atoms_like_it_with_itself": 2, "bond_lengths_ang": {"C": [1.47, 1.47], "Zr": [2.42], "surface Ru": [2.24]}, "height_over_the_clean_face's_outermost_heavy_atom_ang": 1.1, "binding_energy_eV": {"r²SCAN": 397.5, "RPBE": 397.59, "PBEsol": 397.75}, "shifts": [{"from": "free Zr(NMe2)4's N bonded to 2 C and Zr", "eV": {"r²SCAN": -0.13, "RPBE": -0.18, "PBEsol": 0.04}, "initial-state_part_in_r²SCAN_eV": 2.21, "final-state_part_in_r²SCAN_eV": -2.34}], "in_r²SCAN": {"bader_charge_without_and_with_the_hole_e": [-1.17, -1.16], "species'_gain_of_bader_electrons_with_the_hole": 0.6, "range_of_the_like_atoms'_initial-state_shifts_from_this_one_eV": [0.0, 0.11], "correction_for_the_hole's_images_already_included_eV": -0.02}}, {"line": "C 1s", "atom": "C3", "which_is": "C in Zr(NMe2)4, bonded to 3 H and N", "atoms_like_it_with_itself": 8, "bond_lengths_ang": {"H": [1.09, 1.1, 1.1], "N": [1.48]}, "height_over_the_clean_face's_outermost_heavy_atom_ang": 1.7, "binding_energy_eV": {"r²SCAN": 284.62, "RPBE": 284.65, "PBEsol": 284.6}, "shifts": [{"from": "free Zr(NMe2)4's C bonded to 3 H and N (the mean of 8 such atoms, at 290.89 eV in r²SCAN, which lie from 290.81 to 290.98)", "eV": {"r²SCAN": -1.06, "RPBE": -1.15, "PBEsol": -0.96}, "initial-state_part_in_r²SCAN_eV": 1.11, "final-state_part_in_r²SCAN_eV": -2.17}], "in_r²SCAN": {"bader_charge_without_and_with_the_hole_e": [0.27, -0.81], "species'_gain_of_bader_electrons_with_the_hole": 0.5, "range_of_the_like_atoms'_initial-state_shifts_from_this_one_eV": [-0.13, 0.41], "correction_for_the_hole's_images_already_included_eV": -0.03}}, {"line": "N 1s", "atom": "N4", "which_is": "N in Zr(NMe2)4, bonded to 2 C and Zr", "atoms_like_it_with_itself": 2, "bond_lengths_ang": {"C": [1.45, 1.45], "Zr": [2.06]}, "height_over_the_clean_face's_outermost_heavy_atom_ang": 3.2, "doubt": "With a hole in every cell the work function is under 2 eV, so the species probably draws too many electrons. In one such test, putting the holes twice as far apart cut those by 30%, and the line by 0.11 eV.", "binding_energy_eV": {"r²SCAN": 397.64, "RPBE": 397.71, "PBEsol": 397.84}, "shifts": [{"from": "free Zr(NMe2)4's N bonded to 2 C and Zr", "eV": {"r²SCAN": 0.01, "RPBE": -0.06, "PBEsol": 0.13}, "initial-state_part_in_r²SCAN_eV": 1.64, "final-state_part_in_r²SCAN_eV": -1.63}], "in_r²SCAN": {"bader_charge_without_and_with_the_hole_e": [-1.26, -1.19], "species'_gain_of_bader_electrons_with_the_hole": 0.61, "correction_for_the_hole's_images_already_included_eV": -0.14}}, {"line": "Ru 3d5/2", "atom": "Ru5", "which_is": "surface Ru bonded to O and 9 Ru, and to Zr of the species", "atoms_like_it_with_itself": 1, "bond_lengths_ang": {"O": [2.07], "Ru": "2.52 to 2.81", "species Zr": [2.83]}, "height_over_the_clean_face's_outermost_heavy_atom_ang": -1.2, "binding_energy_eV": {"r²SCAN": 279.87, "RPBE": 279.88, "PBEsol": 279.87}, "shifts": [{"from": "the substrate's own line", "eV": {"r²SCAN": -0.13, "RPBE": -0.12, "PBEsol": -0.12}, "initial-state_part_in_r²SCAN_eV": -0.12, "final-state_part_in_r²SCAN_eV": -0.01}], "in_r²SCAN": {"bader_charge_without_and_with_the_hole_e": [0.01, -0.28], "correction_for_the_hole's_images_already_included_eV": 0.0}}, {"line": "O 1s", "atom": "O6", "which_is": "surface O bonded to 3 Ru, and to Zr of the species", "atoms_like_it_with_itself": 1, "bond_lengths_ang": {"Ru": [2.07, 2.08, 2.08], "species Zr": [2.22]}, "height_over_the_clean_face's_outermost_heavy_atom_ang": 0.1, "binding_energy_eV": {"r²SCAN": 530.39, "RPBE": 530.46, "PBEsol": 530.72}, "in_r²SCAN": {"bader_charge_without_and_with_the_hole_e": [-1.03, -0.73], "correction_for_the_hole's_images_already_included_eV": 0.0}}, {"line": "Ru 3d5/2", "atom": "Ru7", "which_is": "surface Ru bonded to 9 Ru, and to N of the species", "atoms_like_it_with_itself": 2, "bond_lengths_ang": {"Ru": "2.65 to 2.76", "species N": [2.24]}, "height_over_the_clean_face's_outermost_heavy_atom_ang": -1.1, "binding_energy_eV": {"r²SCAN": 279.68, "RPBE": 279.71, "PBEsol": 279.74}, "shifts": [{"from": "the substrate's own line", "eV": {"r²SCAN": -0.31, "RPBE": -0.28, "PBEsol": -0.25}, "initial-state_part_in_r²SCAN_eV": -0.26, "final-state_part_in_r²SCAN_eV": -0.05}], "in_r²SCAN": {"bader_charge_without_and_with_the_hole_e": [0.17, -0.14], "correction_for_the_hole's_images_already_included_eV": 0.0}}], "agreement_of_the_functionals": {"shifts_whose_sign_they_agree_on": 3, "shifts_whose_sign_they_disagree_on": 0, "other_shifts_within_0.1_eV_of_zero_in_one_or_more": 3, "their_mean_span": "0.15 eV, or 49% of the shifts' mean size"}, "clean_face's_top_atoms'_binding_energies_in_r²SCAN_eV": ["O bonded to 3 Ru, 0.0 Å deep: 530.12", "Ru bonded to O and 9 Ru, 1.1 Å deep: 280.10", "Ru bonded to 9 Ru, 1.2 Å deep: 279.49", "Ru bonded to 12 Ru, 3.2 Å deep: 280.20"], "structure": {"about": "In Å, with z along the outward normal. The atoms with lines are numbered, and the rest of the species and the slab's nearest atoms follow.", "cell_ang": [[10.788, 0.0, 0.0], [-5.394, 9.343, 0.0], [0.0, 0.0, 23.0]], "atoms": ["Zr1 0.00 0.00 0.00", "N2 2.37 -0.25 -0.46", "C3 -2.67 -1.66 0.11", "N4 0.15 -1.33 1.57", "Ru5 0.10 -0.08 -2.83", "O6 0.10 -1.65 -1.48", "Ru7 -2.56 -0.17 -2.67", "C 0.10 -2.78 1.49", "C 0.51 -0.92 2.92", "H 1.04 -3.22 1.83", "H -0.71 -3.18 2.12", "H -0.08 -3.11 0.46", "H -0.27 -1.20 3.65", "H 0.68 0.15 2.98", "H 1.44 -1.42 3.24", "C 2.82 -1.53 0.11", "C 3.07 0.78 0.33", "H 3.90 -1.68 -0.06", "H 2.66 -1.53 1.20", "H 2.28 -2.38 -0.31", "H 2.85 0.64 1.40", "H 2.77 1.79 0.04", "H 4.16 0.71 0.20", "N -2.32 -0.34 -0.45", "C -3.22 0.60 0.22", "H -2.06 -2.46 -0.31", "H -3.72 -1.91 -0.06", "H -2.51 -1.65 1.20", "H -2.97 1.63 -0.01", "H -4.27 0.43 -0.08", "H -3.18 0.46 1.31", "C -0.95 1.90 2.02", "N -0.08 1.89 0.85", "C 0.37 3.24 0.59", "H -1.34 0.90 2.25", "H -0.41 2.25 2.91", "H -1.82 2.56 1.87", "H 1.10 3.26 -0.21", "H -0.47 3.90 0.31", "H 0.84 3.67 1.49", "Ru 1.50 -2.52 -2.75", "Ru -1.30 -2.52 -2.76", "O -2.59 -6.33 -1.63", "O 2.82 -6.33 -1.60", "O -5.30 -1.70 -1.62", "Ru 2.74 -0.15 -2.66", "Ru -1.25 0.66 -4.83", "Ru 1.45 0.65 -4.84", "Ru -1.17 2.16 -2.73", "Ru 1.37 2.17 -2.76", "Ru 0.10 -1.71 -4.89", "Ru -2.60 -1.70 -4.82", "Ru -3.95 0.64 -4.80", "Ru -3.87 -2.53 -2.75", "Ru -5.30 -0.05 -2.73", "Ru -4.02 2.17 -2.73", "Ru 4.06 -2.52 -2.75", "Ru 0.09 4.53 -2.82", "Ru -6.55 2.16 -2.73", "Ru -2.60 -4.71 -2.75", "Ru 2.79 -4.71 -2.74", "Ru 0.10 -4.81 -2.83"]}, "run_times": ["the ground state of a slab in VASP, in PBEsol and then RPBE and then r²SCAN (105 atoms): 1,854 s on 16 vCPUs (AMD EPYC).", "a core hole of a slab in VASP, in PBEsol and then RPBE and then r²SCAN, 7 runs (105 atoms): 1,539 to 5,500 s each on 16 vCPUs (AMD EPYC, Intel Xeon)."]}